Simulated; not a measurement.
{"material": "amorphous Si₅₅B₄₅ oxide", "family": "silicate glasses and oxynitrides", "design": {"base": "B", "second": "Si", "second_percent": 55, "third": null, "third_percent": 0, "fourth": null, "fourth_percent": 0, "nitrogen": 0}, "nominal_atomic_percent": {"B": 16.22, "O": 63.96, "Si": 19.82}, "method": "One cell of this glass, which learned potentials quenched from the melt and DFT then relaxed. One cell's values scatter about the glass's. Springs kept the hot anions from pairing. So fast a quench leaves more disorder than a real glass has, and the composition may really crystallise or unmix. VASP then calculated the cells in r²SCAN+rVV10 at one k-point, without spin. A cell counts as relaxed if no force is over 0.15 eV/Å. A learned potential proposes how the ions follow a strain or a field, and directions in which it slides are pinned. That can leave one cell's modulus a fifth too high. The moduli are Voigt's averages, an upper bound. Neighbours are counted within 1.32 times the cation's usual distance to its three nearest anions, and their means are over the cations. The mean bond length averages each kind of bond's median. The formation energy is from the elements' crystals and molecules, whose runs had their own cutoff and k-meshes, with no correction. The electrons' responses are plain r²SCAN's. The spectrum is of independent electrons on a finer mesh, with the empty bands raised by HSE06's shift. Tauc's line is fitted where α is 30,000 to 200,000 per cm, and no gap is given where it ends well below the cells' lowest transitions. The index is at 633 nm, from ε∞ in a finite field, with that spectrum's dispersion.", "check_against_measurements": {"summary": "Against measurements on dense films and bulk glasses of oxides and oxynitrides, this method's mean error, and its root-mean-square error in a change, were: density 1% low and 5% (45 cases); Young's modulus 18% low and 21% (29 cases); index 1% high and 3% (34 cases); dielectric constant κ 3% low and 37% (76 cases); Tauc gap 13% low and 23% (31 cases, and 1 with no value). Over amorphous materials of all sorts, they were 1% high and 2% for 50 bond lengths, and 1% high and 13% for 53 coordination numbers. No formation energy or thermal conductivity was compared.", "properties": {"density": {"bar": "met", "least_change_taken_as_resolved": "12%"}, "Young's modulus": {"bar": "missed, with an error in a change of 21% (23% among films), against a bar of 11% and 64% for predicting no change", "least_change_taken_as_resolved": "26%"}, "refractive index": {"bar": "missed, with an error in a change of 4.1% among films, against a bar of 3.5% and 19% for predicting no change", "least_change_taken_as_resolved": "7%"}, "dielectric constant κ": {"bar": "missed, with an error in a change of 37% (45% among films), against a bar of 15% and 90% for predicting no change", "least_change_taken_as_resolved": "57%"}, "Tauc gap": {"bar": "missed, with an error in a change of 23%, against a bar of 9% and 39% for predicting no change", "least_change_taken_as_resolved": "26%"}, "mean bond length": {"bar": "missed, with an error in a change of 2.7% among films, against a bar of 2% and 22% for predicting no change", "least_change_taken_as_resolved": "4%"}, "mean coordination number": {"bar": "missed, with an error in a change of 13% (15% among films), against a bar of 10% and 69% for predicting no change", "least_change_taken_as_resolved": "17%"}}}, "atoms_in_the_cell": {"B": 16, "O": 62, "Si": 19}, "density_g_per_cm3": 2.023, "youngs_modulus_gpa": 47.324, "mean_coordination": 3.543, "mean_bond_length_angstrom": 1.521, "formation_energy_ev_per_atom": -2.797, "bulk_modulus_gpa": 25.549, "shear_modulus_gpa": 19.863, "failures": [], "structure_from_the_learned_potential": {"cubic_cell_side_angstrom": 11.185, "positions_angstrom": {"B": [[8.552, 10.61, 6.117], [0.699, 9.37, 0.696], [4.368, 9.576, 1.86], [1.773, 2.505, 7.905], [0.274, 9.085, 6.857], [10.669, 6.952, 7.75], [4.493, 10.729, 5.865], [5.314, 0.087, 3.462], [8.629, 0.442, 8.318], [3.892, 1.861, 6.651], [9.776, 8.59, 5.118], [3.256, 6.397, 7.339], [7.761, 3.558, 0.864], [10.457, 0.828, 0.895], [1.051, 0.13, 7.879], [0.944, 11.112, 10.45]], "O": [[5.084, 10.665, 2.266], [9.137, 8.441, 1.959], [10.747, 9.055, 11.153], [2.995, 5.715, 8.492], [4.648, 9.083, 0.64], [9.428, 7.517, 4.357], [8.833, 9.559, 5.317], [8.117, 3.247, 2.138], [3.078, 2.596, 7.486], [0.863, 8.869, 1.947], [0.886, 5.168, 4.477], [7.237, 2.758, 5.375], [7.28, 6.141, 8.604], [5.819, 4.623, 4.387], [1.037, 1.427, 7.468], [6.334, 0.998, 3.514], [2.333, 6.379, 6.327], [7.507, 0.219, 5.723], [5.998, 9.005, 9.666], [0.832, 10.317, 6.981], [9.213, 10.934, 7.271], [1.28, 4.486, 1.91], [3.417, 8.971, 2.618], [10.347, 3.679, 3.448], [4.333, 7.054, 10.23], [3.187, 4.848, 11.069], [6.904, 7.84, 6.658], [11.03, 8.713, 5.606], [1.238, 3.491, 8.684], [11.156, 0.79, 10.887], [4.86, 9.489, 6.314], [8.372, 8.56, 8.746], [9.791, 10.946, 1.428], [8.191, 2.739, 11.039], [2.248, 6.82, 1.316], [9.408, 6.899, 7.169], [3.972, 0.485, 6.737], [6.586, 7.247, 0.399], [5.249, 4.674, 9.453], [0.183, 8.141, 7.847], [7.919, 6.267, 2.537], [1.836, 7.51, 3.935], [9.988, 3.947, 9.575], [10.414, 1.989, 1.58], [5.332, 6.073, 2.321], [7.005, 4.677, 0.637], [1.565, 10.289, 0.197], [5.954, 4.567, 6.927], [4.434, 7.086, 7.223], [8.925, 1.474, 3.84], [4.671, 2.561, 5.766], [7.511, 3.527, 8.661], [10.536, 6.137, 2.451], [3.443, 5.487, 4.082], [8.12, 9.697, 11.073], [9.189, 1.584, 8.776], [0.735, 5.317, 10.667], [1.347, 11.007, 9.178], [5.259, 7.291, 4.708], [4.536, 10.995, 4.535], [0.036, 5.814, 8.218], [7.533, 11.08, 8.937]], "Si": [[0.242, 4.624, 9.281], [8.734, 2.951, 9.525], [6.494, 4.739, 8.434], [9.446, 2.551, 2.752], [5.354, 7.95, 6.195], [3.945, 5.55, 9.814], [2.131, 6.149, 4.748], [0.173, 4.86, 3.054], [5.897, 3.613, 5.632], [7.487, 1.369, 4.588], [6.721, 6.048, 1.479], [7.488, 9.603, 9.598], [9.414, 9.494, 0.799], [9.276, 7.092, 2.823], [2.132, 8.003, 2.435], [5.391, 8.075, 10.846], [7.968, 7.339, 7.769], [1.851, 5.371, 0.665], [4.987, 5.902, 3.891]]}}, "structure_relaxed_by_dft": {"cubic_cell_side_angstrom": 11.171, "positions_angstrom": {"B": [[8.553, 10.587, 6.107], [0.687, 9.338, 0.676], [4.362, 9.594, 1.845], [1.771, 2.518, 7.904], [0.292, 9.076, 6.831], [10.664, 6.953, 7.745], [4.483, 10.715, 5.863], [5.304, 0.114, 3.457], [8.625, 0.437, 8.308], [3.894, 1.86, 6.661], [9.772, 8.552, 5.11], [3.241, 6.399, 7.338], [7.742, 3.541, 0.872], [10.452, 0.833, 0.882], [1.059, 0.13, 7.852], [0.954, 11.089, 10.423]], "O": [[5.069, 10.691, 2.252], [9.125, 8.43, 1.959], [10.711, 9.04, 11.122], [2.982, 5.706, 8.486], [4.66, 9.084, 0.634], [9.413, 7.479, 4.352], [8.827, 9.52, 5.326], [8.11, 3.245, 2.148], [3.078, 2.612, 7.481], [0.839, 8.834, 1.929], [0.861, 5.196, 4.479], [7.259, 2.767, 5.369], [7.286, 6.135, 8.611], [5.799, 4.601, 4.369], [1.041, 1.436, 7.468], [6.328, 1.023, 3.52], [2.312, 6.4, 6.33], [7.51, 0.213, 5.71], [5.981, 8.983, 9.632], [0.841, 10.316, 6.936], [9.213, 10.922, 7.26], [1.288, 4.48, 1.925], [3.401, 8.992, 2.595], [10.342, 3.666, 3.457], [4.314, 7.039, 10.224], [3.181, 4.827, 11.06], [6.9, 7.818, 6.651], [11.03, 8.676, 5.589], [1.236, 3.497, 8.691], [11.166, 0.793, 10.87], [4.865, 9.474, 6.303], [8.367, 8.552, 8.738], [9.773, 10.938, 1.406], [8.173, 2.72, 11.033], [2.26, 6.811, 1.324], [9.405, 6.902, 7.154], [3.953, 0.481, 6.739], [6.573, 7.231, 0.386], [5.24, 4.667, 9.433], [0.192, 8.146, 7.837], [7.889, 6.26, 2.531], [1.847, 7.524, 3.933], [9.972, 3.946, 9.591], [10.402, 1.995, 1.569], [5.304, 6.063, 2.311], [6.976, 4.657, 0.64], [1.561, 10.253, 0.184], [5.973, 4.581, 6.91], [4.428, 7.072, 7.215], [8.932, 1.456, 3.836], [4.704, 2.543, 5.79], [7.507, 3.517, 8.654], [10.508, 6.116, 2.426], [3.424, 5.482, 4.096], [8.083, 9.682, 11.064], [9.183, 1.575, 8.78], [0.728, 5.324, 10.673], [1.343, 10.973, 9.148], [5.258, 7.271, 4.702], [4.542, 10.993, 4.537], [0.032, 5.814, 8.222], [7.518, 11.061, 8.913]], "Si": [[0.237, 4.626, 9.285], [8.726, 2.941, 9.525], [6.497, 4.736, 8.427], [9.442, 2.543, 2.753], [5.351, 7.935, 6.191], [3.934, 5.534, 9.804], [2.114, 6.163, 4.753], [0.166, 4.856, 3.055], [5.91, 3.611, 5.628], [7.494, 1.371, 4.586], [6.696, 6.035, 1.47], [7.468, 9.59, 9.582], [9.385, 9.482, 0.794], [9.252, 7.075, 2.814], [2.129, 8.008, 2.428], [5.378, 8.064, 10.824], [7.967, 7.33, 7.762], [1.853, 5.364, 0.676], [4.969, 5.887, 3.884]]}}, "run_times": ["melt and quench on the learned potential PET-MAD-S 1.6, 6 runs (97 to 100 atoms): 2,860 to 4,270 s each on 4 vCPUs (AMD EPYC, Intel Xeon).", "r²SCAN+rVV10 relaxation in VASP, 6 runs (97 to 100 atoms): 281 to 829 s each on 16 vCPUs (AMD EPYC, Intel Xeon).", "r²SCAN response to a field in VASP, 4 runs (97 to 100 atoms): 679 to 1,193 s each on 16 vCPUs (AMD EPYC, Intel Xeon).", "r²SCAN response to a field in VASP (again, by damped steps, as the Born charges had missed their sum rule), 3 runs (100 atoms): 1,005 to 2,899 s each on 16 vCPUs (AMD EPYC, Intel Xeon).", "r²SCAN+rVV10 force constants in VASP, 4 runs (97 to 100 atoms): 400 to 661 s each on 16 vCPUs (AMD EPYC).", "r²SCAN+rVV10 elastic constants in VASP, 6 runs (97 to 100 atoms): 642 to 1,083 s each on 16 vCPUs (AMD EPYC, Intel Xeon).", "HSE06 levels in VASP, 4 runs (97 to 100 atoms): 73 to 115 s each on 16 vCPUs (AMD EPYC, Intel Xeon).", "r²SCAN optical spectrum in VASP, 4 runs (97 to 100 atoms): 381 to 436 s each on 16 vCPUs (AMD EPYC, Intel Xeon)."]}